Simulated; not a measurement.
{"formula": "MnSn3Se4", "space_group": "Cmmm", "property": "plasma frequency and Fermi velocity", "method": {"name": "r²SCAN+rVV10", "program": "The DFT code and BoltzTraP2 26.3.1", "known_error": "In our tests on 28 metals, its plasma frequencies missed the measured ones by 13% in the median and were mostly too high, most of all in the magnets Fe and FeSn, at 1.7 and 2.6 times the measured."}, "notes": ["These are the figures of the magnetic order that is given, and can change much with that order.", "The remaining notes are on the crystal's structure and ground state.", "The ground state's two gaps alone don't show whether spin–orbit coupling has inverted the bands.", "r²SCAN+rVV10 can give a metal moments that are too large, or that the real one lacks, and can choose the wrong order."], "caution": "Some of these results are doubtful; see the notes after them.", "structure": {"cell": {"a": 8.304, "b": 11.682, "c": 4.133}, "sites": [["Mn", "2a", 0, 0, 0], ["Sn", "2b", 0.5, 0, 0], ["Sn", "4f", 0.25, 0.25, 0.5], ["Se", "4h", 0.2286, 0, 0.5], ["Se", "4i", 0, 0.2377, 0]], "relaxed_in": "r²SCAN+rVV10", "starting_structure": "a calculated one from the Alexandria database"}, "values": {"plasma_frequency_eV": null, "rms_fermi_velocity_1e5_m_per_s": null, "resistivity_times_mean_free_path_1e-16_ohm_m2": null}, "ground_state": {"method": "r²SCAN+rVV10", "program": "dft", "energy_above_hull_meV_per_atom": 79, "magnetic_order": "antiferromagnetic"}, "notes_on_the_results": {"notes": ["BoltzTraP2 interpolated the bands from 8878 irreducible k-points. The sums over the Fermi surface are at 300 K, without spin–orbit coupling. The plasma frequency is Drude's, unscreened. All electrons are taken to have one mean free path λ, which isn't calculated. Correlations that make electrons heavier are left out. The figures below failed a check, so they are only a guide, and aren't given as values.", "The plasma frequency is 0.43 eV along c, 0.34 along a and 0.26 along b, with a root mean square of 0.35. The root-mean-square velocity is 4.26 × 10⁵ m/s. On their own k-mesh, these sums have 0.007 states per eV and atom at the Fermi level.", "The resistivity times λ is 1300 × 10⁻¹⁶ Ω m² along c, 1700 along a and 3200 along b, with a harmonic mean of 1800. A product of over 999 isn't given as a value, since it is only rough, and the k-mesh's noise can make it far too low.", "With under 0.02 states per eV and atom at the Fermi level the sums are unsure, since the k-meshes may miss or misjudge such small pockets of carriers.", "These figures aren't settled: between the two densest k-meshes that were used, the lowest, the middle and the highest plasma frequency differ by 0.03, 0.03 and 0.04 eV, and their root mean square by 9%.", "The remaining notes are on the crystal's structure and ground state.", "The ground state's bands, in r²SCAN+rVV10, touch or overlap only slightly, and that functional can close a real gap."]}, "run_times": {"this_property": ["r²SCAN+rVV10 single point with band energies, 29 runs (16 atoms, 216 k-points, spin-polarised): from 61 s (bands at 320 k-points) to 4.7 min (bands at 635 k-points) on 16 vCPUs, summing to 69 min.", "BoltzTraP2, band interpolation and Boltzmann transport, 5 runs (16 atoms, 8 bands): from 3 s (60 irreducible k-points) to 45 s (2,795 irreducible k-points) on 4 vCPUs (Intel Xeon), summing to 63 s.", "BoltzTraP2, band interpolation and Boltzmann transport (16 atoms, 8 bands, 8,878 irreducible k-points): 3.2 min on 32 vCPUs (Intel Xeon).", "Together these used 20 vCPU-hours."]}}